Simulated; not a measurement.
{"formula": "V6AuSi", "space_group": "Pm-3", "property": "magnetic ground state among collinear orders", "method": {"name": "r²SCAN", "program": "dft", "known_error": "On metals of V to Ni other than oxides and halides in our tests, it told rightly whether a magnet has a net moment or is an antiferromagnet in 82 of 96, made strong magnets' net moments 14% too large on average, and gave moments to 13 of 22 that have no magnetic order. Its competing phases and elements may have used any of our builds. Put on one zero, their energies agreed within 0.13 meV per atom in nine of ten, but about one magnetic run in fifty ended in another state."}, "notes": ["The moments are spins alone, and a site's is that within a sphere whose radius is about 0.4 of its atom's shortest bond.", "The values with spin–orbit coupling rest on a further run, with no atom moved and the spins started along c. All the others leave it out.", "Moments that are too large can reverse the polarisation's sign, as they do in iron.", "In our tests r²SCAN made most magnetic metals' net moments too large, a few by over half. A weak moment can be several times too large, and even a large one may not be real."], "caution": "Some of these results are doubtful; see the notes after them.", "structure": {"cell": {"a": 4.768}, "sites": [["V", "6f", 0.2572, 0, 0.5], ["Au", "1a", 0, 0, 0], ["Si", "1b", 0.5, 0.5, 0.5]], "relaxed_in": "r²SCAN", "starting_structure": "a calculated one from the Open Quantum Materials Database"}, "values": {"magnetic_order": "ferromagnetic", "kind_of_order_is_decided_in_this_method": false, "net_moment_μB_per_formula_unit": 3.22, "magnetisation_T": 0.35, "site_moments_μB": {"V": 0.38, "Au": 0.1}, "spin_polarisation_at_fermi_level_percent": -2, "with_spin_orbit": {"sizes_of_spin_moments_μB": {"V": 0.37}, "net_spin_moment_μB_per_formula_unit": 3.12}, "without_it_on_the_same_k_points": {"sizes_of_spin_moments_μB": {"V": 0.38}, "net_spin_moment_μB_per_formula_unit": 3.2}, "list_of_orders": [{"order": "parallel spins", "energy_meV_per_magnetic_atom": 0}, {"order": "spins opposed in 2/3 of the V–V pairs at 2.32 Å and 2/3 at 2.45 Å (0.3 to 0.9 μB on V)", "energy_meV_per_magnetic_atom": 2.2}, {"order": "spins opposed in all of the V–V pairs at 2.32 Å and none at 2.45 Å (0.5 μB on V)", "energy_meV_per_magnetic_atom": 9.8}, {"order": "spins opposed in all of the V–V pairs at 2.32 Å and all at 2.45 Å (0.8 μB on V)", "energy_meV_per_magnetic_atom": 10.3}]}, "ground_state": {"method": "r²SCAN", "program": "dft", "energy_above_hull_meV_per_atom": 32}, "notes_on_the_results": {"notes": ["By their coarse meshes of k-points, the list's energies can be several meV off.", "The polarisation is averaged over about 0.1 eV, and is negative since it favours the minority spin.", "The magnetic order is undecided, since the lowest states are too close to rank with confidence. One of them has opposed spins and no net moment, and the values are for another. DFT often gives a metal weak moments that the real one lacks, so this one's may not be real.", "This is the lowest state found from ten collinear starts. The list's distances and energies, per V, are from rougher runs with fewer k-points, on the structure relaxed from parallel spins. With the two compared states relaxed and with the full k-points, the best other state (spins opposed in all of the pairs at 2.32 Å and all at 2.45 Å) lies 1.5 meV per V higher. The list leaves out further states, from +19.7 up."]}}